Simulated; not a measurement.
{"formula": "Ag3Sn", "space_group": "Fm-3m", "property": "optical response and colour of a metal", "method": {"name": "r²SCAN", "program": "dft", "known_error": "In our tests on 21 metals, its reflectance near 633 nm missed the measured one by 4 percentage points in the median, but by 19 to 28 in copper, TiN and AuAl₂, and in an earlier test by 38 in VN."}, "notes": ["The spectrum is that of independent particles, without local fields or spin–orbit coupling. The free electrons' damping isn't calculated, but taken as 0.1 eV. The transitions between bands are smeared by 0.1 eV, and their lifetimes, which would smooth peaks and dips, are left out.", "A reflectance is a flat surface's at normal incidence, and the colour is that of its mirror reflection in daylight. They and ε are means over polarisations. The film is free-standing and has that mean ε, and the sunlight is AM1.5G. The sphere is far smaller than the wavelength, and a value for a range is a mean over photon energy.", "r²SCAN puts the filled d bands of Ag too high, so any transitions from them begin too low, in a true metal by some tenths of an eV.", "The lowest plasmon is taken as the first energy at which ε₁ rises through zero with an ε₂ under 2, or under 5 if that zero is sharp. The strongest peak of energy loss can lie far higher. Over 8 eV ε₁ often grazes zero, so the plasmon can be many eV wide, and another zero could have counted. Its energy hasn't been tested against measurement.", "The remaining notes are on the crystal's structure and ground state.", "r²SCAN puts grey tin, the reference for Sn, about 0.1 eV per atom too far below white tin, the metal (against the real difference in Mehl et al., arXiv:2010.07168). So a metal's formation energy can be about 0.1 eV too high for each Sn atom, as our fit to measured intermetallics also finds, with a wide scatter. That changes its energy above the hull only where elemental Sn is a competing phase."], "caution": "The crystal's structure or ground state is in some doubt; see the notes after the results.", "values": {"unscreened_plasma_energy_of_free_electrons_eV": 6.66, "lowest_plasmon_eV": 10.73, "interband_onset_eV": null, "reflectance_percent": {"450 nm": 65, "550 nm": 65, "633 nm": 63, "650 nm": 63}, "permittivity_at_633_nm": {"ε1": -5.9, "ε2": 29}, "interband_ε2": {"0.5 eV": 27, "0.75 eV": 31, "1 eV": 14, "1.25 eV": 15, "1.5 eV": 20, "2 eV": 28, "3 eV": 12, "5 eV": 3.3}, "plasmonic_quality_−ε1/ε2_at_633_nm": 0.2, "colour_CIELAB": {"L*": 84, "a*": 0, "b*": -1, "C*": 1}, "sunlight_absorbed_by_an_opaque_piece_percent": 33, "daylight_through_a_10_nm_film_percent": 17, "absorption_of_a_small_sphere_in_water_um2_per_um3": {"400 to 700 nm": 12, "700 to 1350 nm": 5.7}, "mean_interband_ε2_from_800_to_2500_nm": 21}, "structure": {"cell": {"a": 6.723}, "sites": [["Ag", "4a", 0, 0, 0], ["Ag", "8c", 0.25, 0.25, 0.25], ["Sn", "4b", 0.5, 0.5, 0.5]], "relaxed_in": "r²SCAN", "starting_structure": "a calculated one from the Alexandria database"}, "ground_state": {"method": "r²SCAN", "program": "dft", "energy_above_hull_meV_per_atom": 55, "magnetic_order": "none"}, "notes_on_the_results": {"notes": ["The mean ε₁ first rises through zero at 1.44 eV, but with an ε₂ of 20 that is too damped to count as a plasmon. The lowest zero that is sharp, or has little loss, is the plasmon at 10.73 eV.", "Up to 8 eV, the mean ε₂ of the transitions between bands has local peaks of 33 at 0.6 eV and 30 at 1.9 eV. It is already over 1 at 0.3 eV, the lowest energy that is looked at, so no onset is given. A clear window, in which it stays under 1 just above the plasmon, is looked for only where the plasmon lies under 5 eV.", "Between 0.5 and 5 eV, a small sphere of it in water absorbs with its most prominent peak at 1.36 eV, where its cross-section for each volume is 8.3 μm² per μm³ and ε is −3.7 + 18i. By 5 eV that cross-section has risen further, to 152. The sphere's plasmon needs ε₁ near −3.5 and a small ε₂.", "The remaining notes are on the crystal's structure and ground state.", "Another structure of this formula, one built by analogy in space group Cmcm, lies 37 meV per atom below the crystal.", "Another structure of this formula, a measured one (COD 9011118) in space group Pmmn, lies 35 meV per atom below the crystal."]}, "run_times": {"this_property": ["r²SCAN single point with independent-particle optics (4 atoms, 9×9×9 k-mesh, 23 empty bands): 92 s on 4 vCPUs (AMD EPYC)."]}}